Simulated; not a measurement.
{"material": "amorphous Al₃O₃N", "defect": "Au in place of Al", "method": "These results are calculated by density functional theory, in the hybrid HSE06 unless a key names another functional. The film is modelled by 6 periodic cells, with no surface, which were chosen from 12 for a low energy and a wide gap. First the learned potential PET-MAD-S 1.6 quenched them from the melt at about 60 K/ps, with springs to keep hot anions from pairing. r²SCAN then aged each by keeping whichever of over 100 local disturbances lowered it, and r²SCAN+rVV10 relaxed it to zero stress. Plain r²SCAN then relaxed its atoms once more. Each site is a random Al atom of a cell. The film only relaxes about the defect, and isn't melted or annealed with it, so an impurity that was there during growth may be bonded otherwise. Our plane-wave PAW DFT code relaxed each charge at fixed volume and spin, first in r²SCAN (500 eV) from distorted starts and from the neighbouring charges' structures, and then in HSE06 (450 eV) from the best of those, at the k-point (¼, ¼, ¼), with Γ too for the band edges. Spin–orbit coupling and zero-point motion are left out. Charged cells have Kumagai and Oba's correction, and vertical levels that of Gake et al., both in our own code, with the film's dielectric constants from perturbation theory in r²SCAN, at Γ in one to three of its cells.", "known_error": "In our tests, mostly on vacancies, H and main-group guests in oxides and nitrides, a site's thermodynamic level in HSE06 moved by 0.05 eV in VASP at the same structures (root mean square), by 0.2 in a cell four times as large, and by 0.2 with 60% more starts, which moved a mean of six sites by 0.1. Most hardly moved, and a few by 1 eV or more. Those starts moved HSE06's vertical levels by 0.4 eV, and formation energies in both HSE06 and r²SCAN by 0.2, apart from two sites in Si₃N₄. Where we compared them, HSE06's gaps of such cells lay from about 1.5 eV under measured ones (SiO₂ and AlN) to about 1 over (Nb₂O₅), so whether a level near an edge is in a real film's gap isn't settled.", "check_against_measurements": "We found no measured level of an identified defect in an amorphous nitride. In HSE06, eleven vertical levels in amorphous oxides were 0.9 eV from measured absorption, photoemission and detrapping energies (root mean square), which misses our bar of 0.6, though an absorption also has the attraction that these leave out. The error in a change was 1.2 eV, against 2.1 for predicting none. HSE06's thermodynamic levels in two silicate glasses failed against redox potentials in melts: under 80% of pairs were in order, and changes were worse than predicting none. A melt compensates each charge and these cells don't, and the errors follow the defect's charge, by about 1 eV for each unit.", "definitions": "A level is the Fermi level at which two relaxed charges are equal in energy, whatever barrier lies between them. A vertical level keeps the atoms of its first charge, and has no attraction between electron and hole. Each method's edges are its own highest filled and lowest empty levels of the same cell with nothing added. They can be tail states, and they and the film's own traps can lie on the miscoordinated atoms that a fast quench leaves. U is the level at which a charge gains an electron less that at which it loses one. It is given only at sites where every carrier is on or beside the defect, and the spin on the Au changes in both steps with no bond between anions made or broken, so its mean needn't be the difference of the mean levels. A carrier counts as spread if under about half of it lies in a sphere of 15 atoms' volume. So small a cell can't hold a shallow, hydrogen-like state. A state with no unpaired electron is spin-restricted. Each method has its own state of each charge, which is the lowest that it found, except that one with a spread carrier has to be 0.7 eV lower to count, and one with a carrier trapped elsewhere 0.5 eV. Charges that weren't tried can be lower, as the film itself can trap further carriers. A bond is any contact within 0.45 Å of the covalent radii's sum that no third atom bridges at over 80°. Formation energies have the Fermi level at the method's own valence edge, and exchange atoms with fcc Au and fcc Al. They leave out what the glass itself gained, where undoing the defect shows a gain. If the Au held all the change, its formal valence would be the charge plus 3. An atom's spin or share is that in its Voronoi cell.", "charges_tried": ["+1", "0", "−1", "−2"], "site": "6 of 6", "place_angstrom": [7.05, 8.45, 8.53], "bonds_of_the_Al_that_was_there_in_r2scan": "O at 1.78, O at 1.81, N at 1.83, N at 1.90 Å", "the_host_cells_atoms_by_number_of_bonds_in_r2scan": {"Al": {"4": 30, "5": 16, "6": 2}, "N": {"3": 3, "4": 13}, "O": {"3": 41, "4": 7}}, "structure_before_relaxing_made_from_the_r2scan_host": {"lattice_angstrom": [[10.571, -0.073, -0.04], [-0.075, 10.86, 0.079], [-0.041, 0.079, 10.579]], "positions_angstrom": {"Al1": [8.94, 5.71, 9.36], "Al2": [2.01, 1.91, 4.9], "Al3": [0.2, 10.23, 4.51], "Al4": [6.07, 4.54, 8.64], "Al5": [5.34, 1.67, 9.8], "Al6": [-0.13, 4.74, 6.77], "Al7": [8.74, 5.24, 4.25], "Al8": [7.99, 3.13, 10.71], "Al9": [10.03, 6.71, 1.65], "Al10": [9.63, 2.26, 4.95], "Al11": [1.57, 8.31, 3.0], "Al12": [0.08, 1.65, 10.36], "Al13": [0.91, 4.6, 4.06], "Al14": [5.03, 9.9, 1.09], "Al15": [8.02, 10.0, 6.24], "Al16": [2.28, 0.01, 1.42], "Al17": [7.71, 8.81, 0.85], "Al18": [6.19, 1.69, 6.81], "Al19": [2.73, 2.69, -0.15], "Al20": [0.58, 1.85, 7.75], "Al21": [6.01, 4.5, 5.49], "Al22": [3.66, 4.23, 3.68], "Al23": [4.29, 7.11, 2.81], "Al24": [0.39, 4.37, 10.06], "Al25": [3.97, 7.96, 8.19], "Al26": [6.89, 2.9, 3.47], "Al27": [0.96, 7.15, 8.51], "Al28": [0.68, 9.63, 7.32], "Al29": [5.46, 6.88, 0.22], "Al30": [6.91, 6.31, 2.73], "Al31": [8.07, 0.53, 8.9], "Al32": [3.58, 2.64, 7.57], "Al33": [5.37, 4.1, 1.15], "Al34": [3.34, 5.34, 9.46], "Al35": [7.77, 6.62, 6.83], "Al36": [6.03, 8.68, 5.1], "Al37": [4.52, 1.37, 3.05], "Al38": [3.59, 10.78, 6.03], "Al39": [0.26, 7.02, 5.55], "Al40": [7.52, 11.0, 3.33], "Al41": [3.05, -0.09, 9.0], "Al42": [10.13, 9.89, 1.95], "Al43": [3.09, 5.43, 6.42], "Al44": [9.74, 9.33, 10.04], "Al45": [2.92, 8.38, 5.62], "Al46": [2.58, 8.2, 10.83], "Al47": [1.9, 5.64, 1.59], "N48": [0.14, 8.69, 8.81], "N49": [0.01, 5.43, 8.49], "N50": [9.47, 8.42, 1.13], "N51": [4.31, 8.11, 1.16], "N52": [7.45, 0.49, 7.2], "N53": [2.71, 7.12, 9.28], "N54": [7.9, 9.62, 9.66], "N55": [7.01, 4.77, 4.01], "N56": [1.32, 5.42, 5.65], "N57": [7.09, 8.33, 6.63], "N58": [5.13, 5.26, 10.09], "N59": [9.25, 6.0, 5.9], "N60": [1.43, 7.4, 1.42], "N61": [3.48, 4.44, 7.88], "N62": [2.2, 4.49, 0.18], "N63": [1.21, 10.09, 2.79], "O64": [1.08, 2.79, 9.23], "O65": [9.74, 1.16, 8.77], "O66": [9.87, 5.59, 0.27], "O67": [1.92, 9.99, 5.71], "O68": [6.73, 9.95, 1.81], "O69": [4.72, 3.17, 2.85], "O70": [8.3, 1.82, 3.95], "O71": [3.13, 5.62, 2.83], "O72": [9.85, 9.91, 6.1], "O73": [6.52, 5.28, 7.01], "O74": [3.47, 1.07, 4.45], "O75": [7.2, 1.65, 10.07], "O76": [4.47, 1.2, 6.82], "O77": [6.24, 2.77, 5.45], "O78": [7.74, 4.36, 9.42], "O79": [10.08, 2.88, 6.63], "O80": [7.02, 7.21, 0.99], "O81": [1.45, 0.26, 8.03], "O82": [3.75, 7.12, 6.61], "O83": [4.87, 10.8, 10.08], "O84": [4.46, 9.4, 5.41], "O85": [5.84, 7.48, 3.78], "O86": [4.27, 4.78, 5.21], "O87": [4.53, 2.68, 0.38], "O88": [7.04, 3.47, 1.54], "O89": [7.08, 10.03, 4.72], "O90": [3.51, 9.62, 7.82], "O91": [3.01, 7.87, 3.92], "O92": [5.48, 7.89, 9.13], "O93": [0.49, 5.39, 2.6], "O94": [2.13, 3.34, 3.87], "O95": [10.22, -0.06, 0.38], "O96": [9.8, 2.95, 0.26], "O97": [0.29, 8.17, 4.24], "O98": [2.08, 2.31, 6.61], "O99": [2.36, 9.97, 10.57], "O100": [8.01, 6.91, 8.58], "O101": [8.71, 6.39, 2.9], "O102": [9.22, 10.39, 3.33], "O103": [3.4, 1.7, 9.1], "O104": [0.41, 1.23, 4.7], "O105": [5.68, 2.77, 8.27], "O106": [5.38, 5.71, 2.01], "O107": [9.87, 3.87, 4.27], "O108": [1.27, 7.86, 6.74], "O109": [6.21, 1.24, 3.05], "O110": [3.98, 0.13, 1.93], "O111": [1.74, 1.57, 0.8], "Au112": [7.05, 8.45, 8.53]}}, "gap_in_hse06_ev": 3.96, "gap_in_r2scan_ev": 3.12, "levels": [{"charges": "+1/0", "above_valence_edge_in_hse06_ev": 0.52, "below_conduction_edge_in_hse06_ev": 3.44, "above_valence_edge_in_r2scan_ev": -0.03, "notes_on_hse06": ["Here a carrier lies mainly on the film's atoms beyond the defect's first neighbours at charge +1, in a trap that the film has anyway or that the defect made."]}, {"charges": "0/−1", "above_valence_edge_in_hse06_ev": 1.87, "below_conduction_edge_in_hse06_ev": 2.09, "above_valence_edge_in_r2scan_ev": 1.27}, {"charges": "−1/−2", "above_valence_edge_in_hse06_ev": 2.27, "below_conduction_edge_in_hse06_ev": 1.7, "above_valence_edge_in_r2scan_ev": 1.61}], "vertical_levels": [{"from_charge": "0", "to_charge": "−1", "above_valence_edge_in_hse06_ev": 3.25, "below_conduction_edge_in_hse06_ev": 0.72}, {"from_charge": "−1", "to_charge": "0", "above_valence_edge_in_hse06_ev": 0.67, "below_conduction_edge_in_hse06_ev": 3.3}, {"from_charge": "−1", "to_charge": "−2", "above_valence_edge_in_hse06_ev": 3.54, "below_conduction_edge_in_hse06_ev": 0.42}, {"from_charge": "−2", "to_charge": "−1", "above_valence_edge_in_hse06_ev": 1.05, "below_conduction_edge_in_hse06_ev": 2.91}], "u_by_charge_in_hse06_ev": {"−1": 0.4}, "states_in_hse06": [{"charge": "+1", "unpaired_electrons": 1, "carriers": "some trapped elsewhere in the film", "lowest_of_the_charges_tried_at_fermi_levels": "below 0.52 eV", "formation_energy_in_r2scan_ev": 7.71, "correction_included_in_hse06_ev": 0.44, "bonds_of_the_added_Au": "N at 2.06, O at 2.08, N at 2.11, N at 2.14 Å", "atoms_with_most_spin": [{"atom": "N48", "spin": 0.86, "from_the_added_atom_angstrom": 4.0, "bonds": "Al at 1.81, Al at 1.90, Al at 1.96 Å"}], "other_minima": [{"uncorrected_energy_over_this_in_hse06_ev": 0.06, "unpaired_electrons": 1}, {"uncorrected_energy_over_this_in_hse06_ev": 0.77, "unpaired_electrons": 3}], "unpaired_electrons_tried_in_either_method": [1, 3], "starts": {"HSE06": 7, "r²SCAN": 19}, "largest_force_ev_per_angstrom": 0.011, "relaxed_positions_of_atoms_that_moved_over_0.15_angstrom": {"Al15": [8.09, 9.9, 6.14], "Al31": [8.13, 0.62, 9.08], "Al36": [6.02, 8.74, 4.92], "Al44": [9.6, 9.33, 10.11], "N52": [7.44, 0.22, 7.37], "N54": [7.8, 9.81, 9.92], "N57": [7.06, 8.28, 6.36], "O77": [6.41, 2.72, 5.63], "O89": [7.04, 10.19, 4.74], "O92": [5.49, 7.76, 9.01], "O100": [8.29, 7.05, 8.52], "O108": [1.12, 7.86, 6.82], "Au112": [6.74, 9.23, 8.25]}}, {"charge": "0", "unpaired_electrons": 0, "carriers": "on or beside the defect", "lowest_of_the_charges_tried_at_fermi_levels": "above 0.52 eV and below 1.87 eV", "formation_energy_in_r2scan_ev": 7.68, "bonds_of_the_added_Au": "N at 2.00, N at 2.09, O at 2.15, N at 2.15, O at 2.39 Å", "other_minima": [{"uncorrected_energy_over_this_in_hse06_ev": 0.74, "unpaired_electrons": 2}], "unpaired_electrons_tried_in_either_method": [0, 2], "starts": {"HSE06": 3, "r²SCAN": 13}, "largest_force_ev_per_angstrom": 0.033, "relaxed_positions_of_atoms_that_moved_over_0.15_angstrom": {"Al15": [8.11, 9.9, 6.06], "Al18": [6.18, 1.51, 6.93], "Al21": [6.07, 4.34, 5.54], "Al26": [6.99, 2.92, 3.3], "Al29": [5.47, 6.95, 0.06], "Al31": [8.13, 0.58, 9.08], "Al36": [6.0, 8.72, 4.95], "N52": [7.41, 0.15, 7.38], "N54": [7.94, 9.76, 9.91], "N57": [7.19, 8.22, 6.25], "N61": [3.63, 4.43, 7.91], "O77": [6.39, 2.64, 5.65], "O89": [6.98, 10.21, 4.73], "O106": [5.31, 5.61, 2.16], "Au112": [7.27, 8.99, 8.19]}}, {"charge": "−1", "unpaired_electrons": 1, "carriers": "on or beside the defect", "lowest_of_the_charges_tried_at_fermi_levels": "above 1.87 eV and below 2.27 eV", "formation_energy_in_r2scan_ev": 8.95, "correction_included_in_hse06_ev": 0.01, "bonds_of_the_added_Au": "N at 2.05, N at 2.13, O at 2.30, O at 2.40, N at 2.52 Å", "atoms_with_most_spin": [{"atom": "Au112", "spin": 0.41}, {"atom": "N52", "spin": 0.29, "from_the_added_atom_angstrom": 2.5, "bonds": "Al at 1.82, Al at 1.86, Al at 1.91, Au at 2.52 Å"}], "unpaired_electrons_tried_in_either_method": [1], "starts": {"HSE06": 1, "r²SCAN": 12}, "largest_force_ev_per_angstrom": 0.035, "relaxed_positions_of_atoms_that_moved_over_0.15_angstrom": {"N54": [7.94, 9.85, 9.91], "N57": [7.15, 8.21, 6.27], "O89": [6.99, 10.19, 4.73], "O92": [5.35, 7.81, 9.11], "Au112": [7.09, 9.04, 8.23]}}, {"charge": "−2", "unpaired_electrons": 0, "carriers": "on or beside the defect", "lowest_of_the_charges_tried_at_fermi_levels": "above 2.27 eV", "formation_energy_in_r2scan_ev": 10.57, "correction_included_in_hse06_ev": 0.39, "bonds_of_the_added_Au": "N at 2.05, N at 2.11, O at 2.38, Al at 2.40, O at 2.47 Å", "other_minima": [{"uncorrected_energy_over_this_in_hse06_ev": 0.21, "unpaired_electrons": 0}], "unpaired_electrons_tried_in_either_method": [0, 2], "starts": {"HSE06": 2, "r²SCAN": 12}, "largest_force_ev_per_angstrom": 0.022, "relaxed_positions_of_atoms_that_moved_over_0.15_angstrom": {"Al10": [9.55, 2.21, 5.08], "Al31": [8.16, 0.64, 8.8], "N52": [7.78, 0.87, 6.97], "N54": [8.0, 9.92, 9.87], "N57": [7.15, 8.2, 6.28], "O89": [6.99, 10.19, 4.75], "O92": [5.35, 7.81, 9.17], "O95": [10.41, -0.07, 0.44], "O100": [8.03, 6.74, 8.55], "Au112": [7.16, 9.02, 8.22]}}]}